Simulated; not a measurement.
{"series": "The hops that limit the travel of guests between the sites in wurtzite AlN, at the charge -1", "what_changes": "the guest", "about": "These values are gathered from the members' own records, and the series may have further members that aren't given here. A pair of members is compared in the methods that have both. The methods disagree on it if two put it in opposite orders, each by more than any stated margin, and it's otherwise too close to tell if one is within that margin. Signs are counted likewise. A percentage is null where the mean size is within the margin. Agreement between methods doesn't show that they're right.", "quantities": [{"quantity": "the migration volume, in Å³", "methods_and_checks": ["Plane-wave PAW DFT, from supercells' stresses, with each method on its own lattice. This kind missed its check against measurements. The main methods missed five measured migration volumes, all small, by 93% of their mean size on average. Only one was in a host with a gap, germanium, where r²SCAN has the right sign but over twice the size. No saddle's anisotropy was checked. A migration volume can depend on the supercell's size, mostly in oxides and Ge. In r²SCAN a larger supercell changed 13 of 77 migration volumes by over 10% and 0.5 Å³, with a median of 19% among those. Ten of them were among the 32 in oxides, and two among the five in Ge."], "members": [{"member": "an interstitial As", "r²SCAN": 0.9, "HSE06": 0.8, "PBEsol": 0.9}, {"member": "an interstitial Au", "r²SCAN": 2.7, "HSE06": 2.8, "PBEsol": 2.9}, {"member": "an interstitial H", "r²SCAN": 0.2, "HSE06": 0.3, "PBEsol": 0.4}, {"member": "an interstitial P", "r²SCAN": 0.5, "HSE06": 0.5, "PBEsol": 0.5}, {"member": "an interstitial Sb", "r²SCAN": 2.5, "HSE06": 2.4, "PBEsol": 2.6}], "agreement": {"margin": 0.7, "all methods": {"on_each_member's_sign": {"agree": 3, "disagree": 0, "too_close_to_tell": 2}, "on_each_pair's_order": {"agree": 6, "disagree": 0, "too_close_to_tell": 4}}, "HSE06 against r²SCAN": {"on_each_member's_sign": {"agree": 3, "disagree": 0, "too_close_to_tell": 2}, "on_each_pair's_order": {"agree": 6, "disagree": 0, "too_close_to_tell": 4}, "mean_difference": 0.0, "mean_absolute_difference_as_percent_of_the_mean_size": 5.9, "mean_absolute_difference_in_changes_between_members_as_percent_of_their_mean_size": 8.6}, "PBEsol against r²SCAN": {"on_each_member's_sign": {"agree": 3, "disagree": 0, "too_close_to_tell": 2}, "on_each_pair's_order": {"agree": 6, "disagree": 0, "too_close_to_tell": 4}, "mean_difference": 0.1, "mean_absolute_difference_as_percent_of_the_mean_size": 7.4, "mean_absolute_difference_in_changes_between_members_as_percent_of_their_mean_size": 8.6}}}]}